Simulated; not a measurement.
{"title": "The residual resistivity of ScSi (CrB type) with Sc on sites of Si, 6.2 for each 100 of all its sites, which is 12% of its Si sites", "composition, at.%": {"Sc": 56.2, "Si": 43.8}, "the perfect crystal": "ScSi (CrB type), Cmcm (63)", "series": ["The residual resistivity of ScSi (CrB type) with Sc on sites of Si", "The residual resistivity of ScSi (CrB type) with defects, about 6 for each 100 of all the crystal's sites", "The residual resistivity of silicides with the other element on sites of Si, about 6 for each 100 of all the crystal's sites"], "method": "The Kubo–Greenwood formula, summed by our own script on the levels and velocities of plane-wave PAW DFT in VASP 6.6.1, in r²SCAN, PBEsol and LDA, all on structures that PBEsol relaxed at 400 eV on 2×2×2 k-points. Each method has one self-consistent run on each cell, on 8 other inequivalent k-points, at 400 eV, with a Gaussian smearing of 0.1 eV and the PBE PAW datasets Si and Sc_sv. The runs have no spin, and no moments were tried. A periodic cell conducts perfectly by itself, so each one's conductivity, as a mean over directions, was summed with an added scattering rate η of 0.1 to 0.5 eV (a Lorentzian's half width), and fitted to 1/(ρ + aη) + cη. The result is the cells' mean ρ, and the extrapolation is our own. The atoms are at rest, so it leaves out phonons, as well as grain boundaries, surfaces, spin–orbit coupling and localisation beyond the cell.", "structures found by": "Three supercells of different shapes each had 96 Sc and 96 Si sites. In each, 12 random Si atoms were replaced by Sc. Each cell was shaken and relaxed on the learned potential PET-MAD, and PBEsol then relaxed its atoms and its cell. The disorder is frozen in, and wasn't annealed. We didn't calculate whether the crystal would hold so much, or would hold it in this form, so a real film may instead have other defects, clusters or a second phase.", "our tests": "We compared about 680 of our results with about 3 defects for each 100 sites, in PBEsol, with the dilute limit by another method and program, which they needn't match exactly. In hosts with ample carriers, about 530 defects with no spin gave a median of 0.99 times that limit, with four fifths between 0.78 and 1.22 times, and all between 0.3 and 2.5. Another 70 weak scatterers, whose limit is under 5 µΩ·cm, gave 0.8 to 2.3 times, and 34 that were run with spin 0.2 to 1.9. In semimetals and other hosts with few carriers, 46 gave 0.1 to 3.3 times. That leaves out the cases that we call unresolved and ten whose guests lay in another place, and no larger amount was compared. The functionals share these errors, so their spread is no bound on them.", "lab check": "This method narrowly passed its lab check on crystals. r²SCAN (or PBEsol, for three with moments) was off by a factor of 1.32 on average, where our limit for passing is 1.35, against the measured residual resistivities of 21 crystals with 2 to 26% of vacancies or solutes. It gave 0.6 to 1.3 times the measured value, but 3.5 times for one nitride whose perfect crystal is unstable. It put in the right order all ten pairs that differ only in amount, and whose measured values differ by over 20%. None had interstitials or exchanged atoms, and none was of NiAl, TiN, Ru, Mo, Rh or Ir.", "results": {"r²SCAN": {"the residual resistivity, in µΩ·cm": 162, "the same from each cell alone, µΩ·cm": [167, 159, 161], "the same from η of 0.2 to 0.6 eV, µΩ·cm": 169, "the same for the perfect crystal, which should give zero, µΩ·cm": 1.4, "states at the Fermi level, per eV and atom": 0.61, "the perfect crystal's states there": 0.49}, "PBEsol": {"the residual resistivity, in µΩ·cm": 159, "the same from each cell alone, µΩ·cm": [161, 156, 160], "the same from η of 0.2 to 0.6 eV, µΩ·cm": 165, "the same for the perfect crystal, which should give zero, µΩ·cm": 1.9, "states at the Fermi level, per eV and atom": 0.7, "the perfect crystal's states there": 0.54}, "LDA": {"the residual resistivity, in µΩ·cm": 161, "the same from each cell alone, µΩ·cm": [163, 158, 162], "the same from η of 0.2 to 0.6 eV, µΩ·cm": 166, "the same for the perfect crystal, which should give zero, µΩ·cm": 2.1, "states at the Fermi level, per eV and atom": 0.72, "the perfect crystal's states there": 0.55}}, "the methods' range, as % of their mean": 2, "the resistivity over the number of defects for each 100 of all the sites, µΩ·cm": {"r²SCAN": 26, "PBEsol": 25, "LDA": 26}, "each element's rough share of the states at the Fermi level within the atoms' spheres, in r²SCAN, %": {"Sc": 92, "Si": 8}, "the relaxed cells, in PBEsol": {"density, g/cm³": 3.39, "the perfect crystal's density, g/cm³": 3.43, "swelling over the perfect crystal with as many sites, % by volume (unsure by 0.5 points or more)": 4.1, "the largest principal strain of any cell against the perfect crystal, at equal volumes, % (unsure by up to 2 points)": 2.3, "rms move of the atoms from their sites, Å": 0.22, "shortest and typical distance from an atom of the first element to the nearest of the second, Å": {"Si–Si": [2.35, 2.43], "Si–Sc": [2.55, 2.71], "Sc–Sc": [2.59, 3.04]}}, "the first cell": {"vectors, Å": [[-13.67, 5.017, 0.0], [-3.874, -9.947, -11.321], [-3.887, -9.983, 11.359]], "atoms, Å": [["Si", -15.61, -14.18, 2.86], ["Si", -15.63, -15.74, 0.98], ["Si", -13.57, -9.09, -0.86], ["Si", -13.57, -10.64, -2.67], ["Si", -13.54, -9.06, 2.74], ["Si", -13.59, -9.03, 6.44], ["Si", -13.48, -10.65, 4.49], ["Si", -11.75, -5.72, -6.62], ["Si", -11.63, -4.29, -0.84], ["Si", -11.67, -5.73, -2.79], ["Si", -11.69, -4.22, 2.85], ["Si", -11.65, -5.85, 1.0], ["Si", -11.66, -5.73, 4.73], ["Si", -15.57, -14.14, -0.89], ["Si", -11.66, -5.67, 8.53], ["Si", -10.08, -0.63, -3.07], ["Si", -13.73, -9.17, -8.42], ["Si", -9.54, -0.82, 1.04], ["Si", -13.67, -9.1, -4.63], ["Si", -11.64, -14.2, 2.84], ["Si", -11.67, -15.82, 1.01], ["Si", -9.79, -9.06, -4.69], ["Si", -9.8, -10.67, -6.51], ["Si", -9.67, -9.14, -0.97], ["Si", -9.75, -10.69, -2.9], ["Si", -9.67, -9.17, 2.85], ["Si", -9.6, -10.76, 0.94], ["Si", -9.74, -9.11, 6.61], ["Si", -9.79, -10.71, 4.78], ["Si", -5.98, 0.73, -0.9], ["Si", -9.77, -10.71, 8.47], ["Si", -7.87, -4.14, -4.76], ["Si", -7.82, -5.76, -6.64], ["Si", -7.8, -5.65, -2.86], ["Si", -7.56, -4.22, 2.78], ["Si", -7.67, -5.8, 0.94], ["Si", -7.87, -4.21, 6.69], ["Si", -7.71, -5.83, 4.8], ["Si", -11.62, -14.2, -0.84], ["Si", -7.78, -5.8, 8.58], ["Si", -9.85, -9.2, -8.46], ["Si", -7.83, -14.17, -0.88], ["Si", -7.81, -15.75, -2.72], ["Si", -7.81, -14.18, 2.87], ["Si", -7.84, -15.76, 1.01], ["Si", -3.8, -4.18, -4.85], ["Si", -3.9, -5.79, -6.65], ["Si", -5.83, -9.1, -4.74], ["Si", -5.86, -10.7, -6.56], ["Si", -5.86, -9.2, -1.01], ["Si", -5.86, -10.72, -2.86], ["Si", -5.85, -9.21, 2.9], ["Si", -5.84, -9.21, 6.69], ["Si", -5.84, -10.74, 4.77], ["Si", -5.87, -9.19, 10.46], ["Si", -3.81, -4.36, -1.11], ["Si", -3.83, -5.8, -3.02], ["Si", -7.81, -14.14, -4.56], ["Si", -3.84, -5.71, 4.87], ["Si", -5.86, -9.13, -8.44], ["Si", -2.03, -0.76, 0.94], ["Si", -17.58, -9.11, -0.84], ["Si", -17.68, -10.65, -2.64], ["Si", -17.56, -9.12, 2.78], ["Si", -17.5, -10.75, 0.96], ["Si", -17.52, -9.16, 6.42], ["Si", -17.6, -10.69, 4.59], ["Si", -15.51, -4.14, -4.71], ["Si", -15.63, -5.71, -6.62], ["Si", -15.69, -4.2, -0.89], ["Si", -15.6, -5.76, -2.81], ["Si", -15.63, -4.18, 2.85], ["Si", -15.63, -5.79, 0.98], ["Si", -15.56, -4.07, 6.63], ["Si", -15.53, -5.71, 4.75], ["Si", -19.53, -14.08, -0.84], ["Si", -15.65, -5.63, 8.5], ["Si", -13.31, 0.76, -1.04], ["Si", -13.98, 0.85, 2.95], ["Si", -13.9, -0.76, 0.96], ["Si", -17.54, -9.05, -4.5], ["Si", -13.4, -0.8, 4.92], ["Si", -15.66, -4.13, -8.52], ["Si", -15.61, -5.71, -10.33], ["Sc", -15.65, -11.38, 2.94], ["Sc", -7.9, 1.47, 1.01], ["Sc", -13.63, -6.36, -0.85], ["Sc", -13.51, -13.45, -2.53], ["Sc", -13.62, -6.33, 2.83], ["Sc", -13.62, -13.8, 1.0], ["Sc", -13.58, -10.97, 0.96], ["Sc", -13.61, -6.26, 6.65], ["Sc", -9.69, -3.5, -6.83], ["Sc", -11.55, -1.09, -5.28], ["Sc", -11.78, -8.52, -6.54], ["Sc", -11.8, -3.9, -4.7], ["Sc", -11.63, -1.6, -0.55], ["Sc", -11.68, -8.5, -2.77], ["Sc", -11.86, -1.43, 2.58], ["Sc", -11.56, -8.57, 0.94], ["Sc", -15.68, -11.03, -4.22], ["Sc", -11.63, -8.5, 4.68], ["Sc", -11.47, -3.87, 6.59], ["Sc", -15.66, -11.34, -1.03], ["Sc", -11.74, -8.47, 8.41], ["Sc", -13.67, -6.18, 10.39], ["Sc", -9.79, -3.44, -2.78], ["Sc", -10.31, 0.94, -0.91], ["Sc", -13.68, -6.36, -8.52], ["Sc", -9.72, -3.6, 1.15], ["Sc", -13.66, -6.34, -4.69], ["Sc", -9.53, -3.81, 4.51], ["Sc", -14.19, -10.95, -6.47], ["Sc", -11.49, -11.39, 2.86], ["Sc", -7.87, -8.59, -10.34], ["Sc", -9.77, -6.31, -4.74], ["Sc", -5.84, -3.58, 4.84], ["Sc", -9.68, -6.37, -0.89], ["Sc", -9.77, -13.53, -2.77], ["Sc", -9.66, -6.41, 2.84], ["Sc", -9.71, -13.54, 1.0], ["Sc", -9.71, -6.37, 6.66], ["Sc", -9.75, -13.55, 4.75], ["Sc", -13.65, -16.37, -0.88], ["Sc", -5.71, -3.53, -3.08], ["Sc", -11.78, -11.32, 6.61], ["Sc", -7.84, -8.53, -6.58], ["Sc", -8.14, -1.03, -1.33], ["Sc", -7.78, -8.5, -2.9], ["Sc", -7.56, -3.84, -0.86], ["Sc", -8.0, -1.46, 3.25], ["Sc", -7.73, -8.55, 0.96], ["Sc", -11.76, -11.35, -4.65], ["Sc", -7.75, -8.56, 4.77], ["Sc", -11.52, -11.37, -1.01], ["Sc", -7.84, -8.58, 8.57], ["Sc", -9.8, -6.39, -8.5], ["Sc", -5.47, -4.04, 1.0], ["Sc", -6.44, -1.22, 1.02], ["Sc", -7.89, -11.38, -1.14], ["Sc", -3.92, -8.57, 8.56], ["Sc", -7.89, -11.4, 3.06], ["Sc", -7.84, -18.52, 1.02], ["Sc", -7.88, -11.36, 6.49], ["Sc", -3.87, -8.55, -6.58], ["Sc", -5.87, -6.34, -4.79], ["Sc", -5.75, -13.47, -6.22], ["Sc", -5.8, -6.41, -1.14], ["Sc", -5.89, -13.5, -2.68], ["Sc", -5.74, -6.41, 2.99], ["Sc", -5.87, -13.79, 0.98], ["Sc", -6.0, -10.99, 0.96], ["Sc", -5.83, -6.4, 6.69], ["Sc", -5.82, -13.51, 4.63], ["Sc", -9.74, -16.37, -0.87], ["Sc", -1.73, -3.89, -2.94], ["Sc", -5.95, -11.04, 8.61], ["Sc", -4.12, -1.53, -0.74], ["Sc", -3.88, -8.58, -2.87], ["Sc", -7.85, -11.13, -8.41], ["Sc", -3.99, -8.86, 0.97], ["Sc", -3.37, -4.03, 2.85], ["Sc", -3.31, -6.09, 0.91], ["Sc", -7.8, -11.31, -4.73], ["Sc", -3.89, -8.54, 4.76], ["Sc", -5.86, -6.39, -8.46], ["Sc", -1.73, -3.47, 0.49], ["Sc", -17.53, -6.36, -1.04], ["Sc", -17.58, -13.44, -2.66], ["Sc", -17.5, -6.35, 2.97], ["Sc", -17.53, -13.52, 0.99], ["Sc", -17.49, -6.31, 6.48], ["Sc", -13.74, -3.51, -6.78], ["Sc", -15.53, -1.37, -4.85], ["Sc", -15.72, -8.42, -6.54], ["Sc", -15.37, -1.46, -1.33], ["Sc", -15.56, -8.48, -2.65], ["Sc", -15.39, -1.51, 3.29], ["Sc", -15.59, -8.55, 0.96], ["Sc", -15.59, -1.33, 6.74], ["Sc", -15.55, -8.46, 4.56], ["Sc", -19.55, -11.33, -0.85], ["Sc", -15.65, -8.3, 8.08], ["Sc", -13.56, 3.6, -0.84], ["Sc", -13.72, -3.76, -2.58], ["Sc", -12.99, -0.98, -3.0], ["Sc", -17.64, -6.32, -8.47], ["Sc", -13.67, -3.58, 0.96], ["Sc", -17.56, -6.29, -4.69], ["Sc", -13.65, -3.55, 4.67], ["Sc", -19.52, -11.34, 2.83], ["Sc", -12.0, 1.51, 1.28]]}, "run_times": ["relaxations with the learned potential PET-MAD, and not DFT, 4 runs (192 atoms): 23 to 120 s each on 4 vCPUs (Intel Xeon).", "PBEsol relaxation, in VASP, 4 runs (192 atoms): 1,926 to 7,205 s each on 32 vCPUs (AMD EPYC, Intel Xeon).", "r²SCAN single point with optical matrix elements, in VASP, 6 runs (192 atoms): 2,314 to 6,616 s each on 32 vCPUs (AMD EPYC, Intel Xeon).", "PBEsol single point with optical matrix elements, in VASP, 6 runs (192 atoms): 1,415 to 4,439 s each on 32 vCPUs (AMD EPYC, Intel Xeon).", "LDA single point with optical matrix elements, in VASP, 6 runs (192 atoms): 1,398 to 3,969 s each on 32 vCPUs (AMD EPYC, Intel Xeon)."]}